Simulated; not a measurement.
{"formula": "Ba3TiAs3", "space_group": "Cmce", "property": "relaxed structure and formation energy", "method": {"name": "r²SCAN+rVV10", "program": "dft", "known_error": "On compounds with a large volume per atom in our tests, it missed measured formation enthalpies by 0.06 eV per atom and volumes by 1.7% on average. Its competing phases and elements may have used any of our builds. Put on one zero, their energies agreed within 0.13 meV per atom in nine of ten, but about one magnetic run in fifty ended in another state."}, "notes": ["A learned potential took the relaxation's first steps, and DFT finished it. No distortion of lower symmetry was looked for, except any that an order of spins or orbitals brings, so the crystal may be unstable against one.", "The hull is built from a list of measured and predicted phases of these elements, in the same method. Most of those were relaxed by a learned potential and then loosely by DFT, which in a few left the potential's cell as it was.", "In our tests the cohesive energies of 22 transition metals missed by 0.4 eV per atom on average, and a compound carries its elements' errors in proportion.", "The states at the Fermi level are averaged over about 0.1 eV.", "A label such as Ba1 counts that element's sites, in the structure's order.", "Our list of phases has no other structure of this formula, so none was compared.", "r²SCAN+rVV10 can give a metal moments that are too large, or that the real one lacks, and can choose the wrong order."], "caution": "Some of these results are doubtful; see the notes after them.", "structure": {"cell": {"a": 19.784, "b": 6.961, "c": 13.321}, "sites": [["Ba", "8f", 0, 0.1579, 0.1604], ["Ba", "16g", 0.177, 0.1821, 0.8671], ["Ti", "8d", 0.4171, 0, 0], ["As", "8f", 0, 0.2115, 0.4074], ["As", "16g", 0.1556, 0.1866, 0.6184]], "relaxed_in": "r²SCAN+rVV10", "before_relaxation": {"source": "a calculated one from the Alexandria database", "space_group": "Cmce", "cell": {"a": 19.942, "b": 7.055, "c": 13.455}, "sites": [["Ba", "8f", 0, 0.1587, 0.1588], ["Ba", "16g", 0.1764, 0.1838, 0.8664], ["Ti", "8d", 0.4174, 0, 0], ["As", "8f", 0, 0.2095, 0.4065], ["As", "16g", 0.1555, 0.1878, 0.6168]]}}, "values": {"formation_energy_eV_per_atom": -1.29, "energy_above_hull_meV_per_atom": 35, "cohesive_energy_eV_per_atom": 4.26, "band_gap_eV": 0.0, "states_at_fermi_level_per_eV_per_atom": 0.37, "unenhanced_sommerfeld_coefficient_mJ_per_K2_per_mol_of_atoms": 0.87, "density_g_per_cm3": 4.96, "volume_Å3_per_atom": 32.76, "magnetic_order": "ferromagnetic", "kind_of_order_is_decided_in_this_method": false, "net_moment_μB_per_formula_unit": 0.93, "dimensions_of_bonding": 3, "is_polar": false, "nearest_neighbours_Å": {"Ti–As": 2.5, "Ba–As": 3.24}, "neighbours": {"Ba1": "5 As (1 at 3.24, 3 at 3.31 and 1 at 3.49 Å) [distorted BaAs₅ square pyramid; 1 more As at 3.96 Å]", "Ba2": "6 As at 3.32 to 3.62 Å and 1 Ti at 3.39 Å [BaAs₆ octahedron, angles 71 to 101°]", "Ti": "4 As (2 at 2.50 and 2 at 2.53 Å) and 1 Ti at 3.28 Å [TiAs₄ tetrahedron, angles 99 to 112°]", "As1": "2 Ti at 2.53 Å (81° apart) and 5 Ba at 3.24 to 3.62 Å", "As2": "1 Ti at 2.50 Å and 6 Ba at 3.31 to 3.54 Å"}, "lowest_mixture_of_other_formulas": [{"formula": "Ba4TiAs4", "space_group": "P-43n", "share_of_atoms": 0.786, "formation_energy_eV_per_atom": -1.36, "structure_is_from": "the Materials Project"}, {"formula": "Ba20As13", "space_group": "Fdd2", "share_of_atoms": 0.131, "formation_energy_eV_per_atom": -1.345, "structure_is_from": "the Materials Project"}, {"formula": "Ti2As", "space_group": "Pnma", "share_of_atoms": 0.083, "formation_energy_eV_per_atom": -0.963, "structure_is_from": "OQMD"}], "energy_above_that_mixture_meV_per_atom": 35}, "notes_on_the_results": {"notes": ["Through its 5 As, Ba1 shares edges with 7 Ba and 2 Ti, and corners with 8 Ba (Ba–As–Ba 80 to 171°) and 4 Ti. Through its 6 As, Ba2 shares a face with 1 Ti, edges with 11 Ba, and corners with 7 Ba (Ba–As–Ba 115 to 165°) and 4 Ti. Through its 4 As, Ti shares faces with 2 Ba, edges with 2 Ba and 1 Ti, and corners with 12 Ba.", "The formation energy is relative to bcc Ba, ω-Ti (lower in r²SCAN+rVV10 than its usual form) and grey As.", "The magnetic order is undecided, since the lowest states are too close to rank with confidence."]}, "run_times": {"relaxation_and_ground_state": ["The learned potential PET-MAD, first guess at the structure, which DFT may not use (28 atoms): 16 s on 4 vCPUs (AMD EPYC).", "r²SCAN+rVV10 single point, 21 runs: from 7 s (28 atoms, 12 k-points, spin-polarised) to 5.1 min (56 atoms, 80 k-points, spin-polarised) on 16 vCPUs, summing to 31 min.", "r²SCAN+rVV10 relaxation, 2 runs (28 atoms, 48 k-points, 5 steps): 62 s (spin-polarised) and 85 s on 16 vCPUs (Intel Xeon).", "r²SCAN+rVV10 single point, 2 runs (28 atoms, 45 k-points, spin-polarised, light settings): 5.4 to 5.7 min each on 16 vCPUs (Intel Xeon).", "r²SCAN+rVV10 single point with band energies, 2 runs (28 atoms, 160 k-points, spin-polarised): 2.1 min (bands at 16 k-points) and 3.4 min (bands at 72 k-points) on 16 vCPUs (Intel Xeon).", "Together these used 13 vCPU-hours."]}}